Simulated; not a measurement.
{"formula": "ScFeSi", "space_group": "I4/mmm", "property": "relaxed structure and formation energy", "method": {"name": "r²SCAN", "program": "dft", "known_error": "On magnetic metals in our tests, it missed measured formation enthalpies by 0.08 eV per atom and volumes by 2% on average. Its competing phases and elements may have used any of our builds. Put on one zero, their energies agreed within 0.13 meV per atom in nine of ten, but about one magnetic run in fifty ended in another state."}, "notes": ["A learned potential took the relaxation's first steps, and DFT finished it. No distortion of lower symmetry was looked for, except any that an order of spins or orbitals brings, so the crystal may be unstable against one.", "The hull is built from a list of measured and predicted phases of these elements, in the same method. Most of those were relaxed by a learned potential and then loosely by DFT, which in a few left the potential's cell as it was.", "In our tests the cohesive energies of 22 transition metals missed by 0.4 eV per atom on average, and a compound carries its elements' errors in proportion.", "The states at the Fermi level are averaged over about 0.1 eV.", "The formation energy is relative to hcp Sc (ferromagnetic in r²SCAN, unlike the real metal; the moments lower that metal by about 40 meV per Sc atom), ferromagnetic bcc Fe and diamond Si.", "r²SCAN puts the magnetic metals Cr, Fe and Co too low in energy beside many of their compounds, so one that has been made can seem unstable, most of all where that element is among its competing phases. In our tests, the formation energies of CoSb, Co₂P, Zr₂Co, HfCo₂, FeGe, FeSi and Cr₃Si lay about 0.1 to 0.2 eV per atom above measured ones, but those of Pt's alloys with Cr or Fe (CrPt₃, FePt, FePt₃ and Fe₃Pt) lay about as far below.", "r²SCAN can give a metal moments that are too large, or that the real one lacks, and can choose the wrong order."], "values": {"formation_energy_eV_per_atom": -0.567, "energy_above_hull_meV_per_atom": 39, "cohesive_energy_eV_per_atom": 5.02, "band_gap_eV": 0.0, "states_at_fermi_level_per_eV_per_atom": 0.62, "unenhanced_sommerfeld_coefficient_mJ_per_K2_per_mol_of_atoms": 1.47, "density_g_per_cm3": 4.51, "volume_Å3_per_atom": 15.83, "magnetic_order": "ferromagnetic", "kind_of_order_is_decided_in_this_method": true, "net_moment_μB_per_formula_unit": 2.08, "dimensions_of_bonding": 3, "is_polar": false, "nearest_neighbours_Å": {"Fe–Si": 2.45, "Sc–Si": 2.74}, "neighbours": {"Sc": "5 Si (4 at 2.74 and 1 at 2.89 Å), 4 Fe at 2.96 Å and 4 Sc at 3.43 Å", "Fe": "4 Si at 2.45 Å, 4 Fe at 2.65 Å and 4 Sc at 2.96 Å [cuboctahedron]", "Si": "4 Fe at 2.45 Å and 5 Sc (4 at 2.74 and 1 at 2.89 Å)"}, "shortest_distances_of_other_pairs_Å": {"Si–Si": 3.18}, "lowest_mixture_of_other_formulas": [{"formula": "Sc2FeSi2", "space_group": "C2/m", "share_of_atoms": 0.476, "formation_energy_eV_per_atom": -0.722, "structure_is_from": "the Materials Project"}, {"formula": "Sc2Fe3Si", "space_group": "P6_3/mmc", "share_of_atoms": 0.286, "formation_energy_eV_per_atom": -0.434, "structure_is_from": "the Materials Project"}, {"formula": "ScFe2Si2", "space_group": "Pbcm", "share_of_atoms": 0.238, "formation_energy_eV_per_atom": -0.567, "structure_is_from": "the Materials Project"}], "energy_above_that_mixture_meV_per_atom": 35}, "structure": {"cell": {"a": 3.742, "c": 13.561}, "sites": [["Sc", "4e", 0, 0, 0.1694], ["Fe", "4c", 0, 0.5, 0], ["Si", "4e", 0, 0, 0.3828]], "relaxed_in": "r²SCAN", "before_relaxation": {"source": "a calculated one from the Alexandria database", "space_group": "I4/mmm", "cell": {"a": 3.882, "c": 12.442}, "sites": [["Sc", "4e", 0, 0, 0.1507], ["Fe", "4c", 0, 0.5, 0], ["Si", "4e", 0, 0, 0.3921]]}}, "notes_on_the_results": {"notes": ["The crystal lies 39 meV per atom above another structure of this formula, one from the Materials Project in space group Pnma. That structure has a formation energy of −0.607 eV per atom and 15.4 Å³ per atom, and is listed with 12 atoms in its primitive cell. On its own mesh of k-points, that structure's gap is zero in r²SCAN. The Materials Project or the COD lists a sample in that space group."]}, "run_times": {"relaxation_and_ground_state": ["The learned potential PET-OMat, first guess at the structure, which DFT may not use (6 atoms): 14 s on 4 vCPUs (AMD EPYC).", "r²SCAN single point, 30 runs: from 8 s (6 atoms, 100 k-points, spin-polarised) to 46 s (12 atoms, 200 k-points, spin-polarised, light settings) on 4 vCPUs (Intel Xeon), summing to 10 min.", "r²SCAN single point, 8 runs (spin-polarised): from 9 s (12 atoms, 200 k-points, light settings) to 2.0 min (12 atoms, 540 k-points) on 16 vCPUs, summing to 6.6 min.", "r²SCAN relaxation, 9 runs (spin-polarised): from 5 s (6 atoms, 400 k-points, 2 steps) to 1.9 min (12 atoms, 512 k-points, 15 steps) on 16 vCPUs (Intel Xeon), summing to 4.3 min.", "r²SCAN relaxation (6 atoms, 400 k-points, 7 steps): 15 s on 4 vCPUs (Intel Xeon).", "r²SCAN single point (6 atoms, 400 k-points, spin-polarised, light settings): 25 s on 4 vCPUs (Intel Xeon).", "r²SCAN single point with band energies (6 atoms, 1,125 k-points, bands at 223 k-points, spin-polarised): 21 s on 16 vCPUs (Intel Xeon).", "Together these used 3.8 vCPU-hours."]}}